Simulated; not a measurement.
{"formula": "CeMoO4Br", "space_group": "Pc", "property": "refractive index and optical absorption", "method": {"name": "r²SCAN+U by independent particles, moved to HSE06's gap, without excitons, local fields, phonons or spin–orbit coupling", "program": "dft", "known_error": "We have no test on magnets, and in our tests on 54 other crystals with direct gaps over 1.2 eV, it missed the refractive index measured below the gap by 3% on average."}, "notes": ["In a magnet one shift for all transitions is crude, and those within an ion's own shell, which colour many such crystals, are missing. r²SCAN+U misplaces the f levels of Ce, so the transitions from or to them are unreliable.", "Spin–orbit coupling, which is left out, splits a partly filled f shell, and may change the gap and this spectrum markedly.", "The onsets share the error of HSE06's gap. We have no test on such magnets, and in our tests on 44 magnetic insulators of 3d metals HSE06 missed the measured gap by 0.7 eV on average.", "Coordinates of k are in the reciprocal axes of the conventional cell.", "The remaining notes are on the crystal's structure and ground state.", "In our tests on UO₂, CeO₂ and CeF₃, the gap in r²SCAN+U was about 1 to 3 eV too narrow (against the measured gaps in Chen and Kaltsoyannis, J. Phys. Chem. C 126, 11426, 2022; Lukens et al., Chemical Science, 2023; and Itoh et al., Journal of Luminescence, 2009).", "r²SCAN+U can choose the wrong magnetic order, or give one to a crystal that really has none."], "caution": "The crystal's structure or ground state is in some doubt; see the notes after the results.", "structure": {"cell": {"a": 9.816, "b": 5.876, "c": 7.992, "beta": 90.03}, "sites": [["Ce", "2a", 0, 0.0495, 0], ["Ce", "2a", 0.4381, 0.4497, 0.2486], ["Mo", "2a", 0.5789, 0.0026, 0.0331], ["Mo", "2a", 0.8594, 0.494, 0.783], ["O", "2a", 0.4916, 0.2686, 0.522], ["O", "2a", 0.496, 0.2623, 0.9689], ["O", "2a", 0.5671, 0.063, 0.2499], ["O", "2a", 0.6843, 0.5072, 0.2435], ["O", "2a", 0.754, 0.0143, 0.4959], ["O", "2a", 0.8706, 0.4353, 0.0002], ["O", "2a", 0.943, 0.2317, 0.2725], ["O", "2a", 0.9464, 0.2377, 0.7199], ["Br", "2a", 0.1927, 0.4958, 0.9973], ["Br", "2a", 0.2455, 0.0024, 0.2478]], "relaxed_in": "r²SCAN+U (U = 1 eV on Ce and 2.7 eV on Mo)", "starting_structure": "a measured one from the Crystallography Open Database"}, "values": {"refractive_index_at_long_wavelengths": 2.11, "electronic_permittivity": 4.46, "refractive_index_at_589_nm": 2.18, "refractive_index_at_589_nm_by_polarisation": {"along c": 2.14, "along b": 2.19, "along a": 2.2}, "birefringence_at_long_wavelengths": 0.056, "birefringence_at_589_nm": 0.064, "abbe_number": null, "onset_of_direct_absorption_at_1_per_μm_eV": 2.78, "onset_above_band_gap_eV": 0.09, "onset_of_direct_absorption_at_10_per_μm_eV": 5.0, "direct_absorption_at_589_nm_per_μm": 0, "efficiency_of_an_ideal_solar_cell_0.5_μm_thick_by_direct_absorption_percent": 5.5}, "ground_state": {"method": "r²SCAN+U", "program": "dft", "energy_above_hull_meV_per_atom": 0, "magnetic_order": "ferromagnetic", "kind_of_order_is_decided_in_this_method": false}, "notes_on_the_results": {"notes": ["Every transition is moved up by 1.35 eV, which makes the least direct gap 2.71 eV, as in HSE06. The band gap in HSE06 is 2.69 eV, and without a phonon or the flip of a spin nothing is absorbed between the two.", "The transition across r²SCAN+U's least direct gap, at the zone-boundary point k = (0.5, 0, 0), is forbidden or nearly so: its Kane energy 2|p|²/m is under 0.01 eV. The first transition at that point whose mean Kane energy is 1 eV or more lies 2.94 eV higher.", "The polarisations' onsets lie close together: their spread, from where one reaches 1 per μm to where all do, is 0.02 eV.", "Up to 10 eV, the mean ε₂, smoothed, has peaks of 0.41 at 2.9 eV, 5.8 at 6.3 eV and 6.1 at 8.9 eV.", "The mean index rises by 0.0623 from 656 to 486 nm, for an Abbe number of 18.9, which doesn't count, since the crystal absorbs at or near those wavelengths.", "Sunlight (AM1.5G) offers 4.1 mA/cm² above the band gap of 2.69 eV, of which a film 500 nm thick on a mirror, with no reflection at its front, absorbs 2.5. With only the radiative loss of a perfect absorber with that gap, a film's efficiency would be 5.5%.", "The remaining notes are on the crystal's structure and ground state.", "One compound that might be among its lowest competing phases, CeMo₁₆O₄₄ (space group R-3, with 61 atoms in its primitive cell), went uncalculated, so the energy above the hull may be too low.", "The magnetic order is undecided, since the lowest states are too close to rank with confidence."]}, "run_times": {"this_property": ["HSE06 single point with band energies (28 atoms, 18 k-points, bands at 7 k-points, spin-polarised): 77 min on 16 vCPUs (AMD EPYC).", "r²SCAN+U single point with independent-particle optics, with its SCF unconverged (28 atoms, 90 k-points, 162 empty bands, spin-polarised): 20 min on 16 vCPUs (Intel Xeon).", "r²SCAN+U single point with independent-particle optics, 2 runs (28 atoms, 90 k-points, spin-polarised): 9.8 min (1 k-point for the optics, 106 empty bands) and 54 min (162 empty bands) on 16 vCPUs (AMD EPYC).", "Together these used 43 vCPU-hours."]}}